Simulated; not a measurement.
{"formula": "BaY3F11", "space_group": "Pmma", "property": "Bader charges", "method": {"name": "r²SCAN, with Bader's analysis of the density", "program": "our DFT code", "known_error": "In our tests on over 100 crystals, our DFT code's and VASP's mean charges of an element differed by 0.01 e in the median, and by about 0.3 e at most, in perchlorates, where our DFT code's match a calculation with all the electrons."}, "notes": ["A Bader charge is not an oxidation state: in a salt it's usually smaller, and in an alloy it also counts how the atoms share the space.", "Our own script averages the atoms' charges, and gives any maximum of the density on a bond between two like atoms of a non-metal or metalloid to those atoms.", "The remaining notes are on the crystal's structure and ground state.", "The gap of a halide in r²SCAN is typically 25 to 35% too narrow, by our tests."], "structure": {"cell": {"a": 8.695, "b": 4.372, "c": 16.075}, "sites": [["Ba", "2e", 0.25, 0, 0.4852], ["Y", "2a", 0, 0, 0], ["Y", "4i", 0.0006, 0, 0.27], ["F", "2b", 0, 0.5, 0], ["F", "2e", 0.25, 0, 0.2895], ["F", "2e", 0.25, 0, 0.7336], ["F", "2e", 0.25, 0, 0.989], ["F", "2f", 0.25, 0.5, 0.4217], ["F", "4i", 0.0217, 0, 0.1348], ["F", "4i", 0.0247, 0, 0.596], ["F", "4j", 0.0069, 0.5, 0.7351]], "relaxed_in": "r²SCAN", "starting_structure": "a calculated one from the Alexandria database"}, "values": {"mean_charges_e": {"Ba": 1.71, "Y": 2.43, "F": -0.82}, "mean_basin_volumes_Å3": {"Ba": 25.8, "Y": 12.6, "F": 18.3}}, "ground_state": {"method": "r²SCAN", "program": "our DFT code", "energy_above_hull_meV_per_atom": 150, "magnetic_order": "none"}, "notes_on_the_results": {"notes": ["The basins leave out 13% of the cell, where the density is under 0.001 electrons per bohr³.", "The remaining notes are on the crystal's structure and ground state.", "Another structure of this formula, one from the Materials Project in space group P-1, lies 102 meV per atom below the crystal."]}, "run_times": {"this_property": ["Our DFT code, r²SCAN single point with Bader charges (30 atoms, 72 k-points): 15 s on 16 vCPUs (AMD EPYC)."]}}